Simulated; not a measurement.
{"formula": "La3InB", "space_group": "Pm-3m", "property": "optical response and colour of a metal", "method": {"name": "r²SCAN", "program": "dft", "known_error": "In our tests on 21 metals, its reflectance near 633 nm missed the measured one by 4 percentage points in the median, but by 19 to 28 in copper, TiN and AuAl₂, and in an earlier test by 38 in VN."}, "notes": ["The spectrum is that of independent particles, without local fields or spin–orbit coupling. The free electrons' damping isn't calculated, but taken as 0.1 eV. The transitions between bands are smeared by 0.1 eV, and their lifetimes, which would smooth peaks and dips, are left out.", "A reflectance is a flat surface's at normal incidence, and the colour is that of its mirror reflection in daylight. They and ε are means over polarisations. The film is free-standing and has that mean ε, and the sunlight is AM1.5G. The sphere is far smaller than the wavelength, and a value for a range is a mean over photon energy. The dip is the lowest clear local minimum from 390 to 750 nm, and its place is only rough.", "r²SCAN misplaces the f levels of La, so the transitions from or to them are unreliable.", "The lowest plasmon is taken as the first energy at which ε₁ rises through zero with an ε₂ under 2, or under 5 if that zero is sharp. The strongest peak of energy loss can lie far higher. Over 8 eV ε₁ often grazes zero, so the plasmon can be many eV wide, and another zero could have counted. Its energy hasn't been tested against measurement."], "values": {"unscreened_plasma_energy_of_free_electrons_eV": 3.33, "lowest_plasmon_eV": 10.56, "interband_onset_eV": null, "reflectance_percent": {"450 nm": 51, "550 nm": 52, "633 nm": 55, "650 nm": 54}, "permittivity_at_633_nm": {"ε1": -1.5, "ε2": 20}, "dip_in_reflectance": {"wavelength_nm": 520, "reflectance_percent": 49}, "interband_ε2": {"0.5 eV": 43, "0.75 eV": 38, "1 eV": 27, "1.25 eV": 21, "1.5 eV": 21, "2 eV": 19, "3 eV": 9.5, "5 eV": 4.6}, "plasmonic_quality_−ε1/ε2_at_633_nm": 0.08, "colour_CIELAB": {"L*": 78, "a*": 3, "b*": 2, "C*": 3}, "sunlight_absorbed_by_an_opaque_piece_percent": 44, "daylight_through_a_10_nm_film_percent": 29, "absorption_of_a_small_sphere_in_water_um2_per_um3": {"400 to 700 nm": 20, "700 to 1350 nm": 6.7}, "mean_interband_ε2_from_800_to_2500_nm": 29}, "structure": {"cell": {"a": 5.348}, "sites": [["La", "3c", 0, 0.5, 0.5], ["In", "1a", 0, 0, 0], ["B", "1b", 0.5, 0.5, 0.5]], "relaxed_in": "r²SCAN", "starting_structure": "a calculated one from the Materials Project"}, "ground_state": {"method": "r²SCAN", "program": "dft", "energy_above_hull_meV_per_atom": 196, "magnetic_order": "none"}, "notes_on_the_results": {"notes": ["The mean ε₁ first rises through zero at 1.23 eV, but with an ε₂ of 21 that is too damped to count as a plasmon. The lowest zero that is sharp, or has little loss, is the plasmon at 10.56 eV.", "Up to 8 eV, the mean ε₂ of the transitions between bands has local peaks of 13 at 4.4 eV and 3.1 at 6.6 eV. It is already over 1 at 0.3 eV, the lowest energy that is looked at, so no onset is given. A clear window, in which it stays under 1 just above the plasmon, is looked for only where the plasmon lies under 5 eV.", "Between 0.5 and 5 eV, a small sphere of it in water absorbs with its most prominent peak at 4.08 eV, where its cross-section for each volume is 46 μm² per μm³ and ε is −0.56 + 8.4i. By 5 eV that cross-section has risen further, to 93. The sphere's plasmon needs ε₁ near −3.5 and a small ε₂."]}, "run_times": {"this_property": ["r²SCAN single point with independent-particle optics (5 atoms, 500 k-points, 78 empty bands): 1.7 min on 4 vCPUs (AMD EPYC)."]}}